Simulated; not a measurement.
{"formula": "MgAs2", "space_group": "I4_122", "property": "point defect", "of": {"defect": "As vacancy"}, "method": {"name": "r²SCAN supercell at one k-point, searched from several starting structures in PBEsol, corrected for its size, and set against HSE06's band edges", "program": "VASP 6.6.1, with our DFT code for the band edges and the permittivity, and pydefect 0.10.1 for the correction"}, "notes": ["Charges from +3 to −3 were calculated, in a supercell of 48 atoms whose images lie 11.2 Å apart. There, at one mean-value k-point, away from Γ, VASP relaxed 26 defect structures with PBEsol, and then, with r²SCAN, the best at each charge that the defect held. A relaxation stops, often at its first step in the second functional, once it is predicted to gain under 4 meV more in the first or 8 meV in the second, and that gain is counted. One that runs out of steps may have up to 50 meV left. The size correction (after Kumagai and Oba) uses a static permittivity of 12.4 to 14.0 by axis.", "The remaining notes are on the crystal's structure and ground state.", "The gap in r²SCAN is typically 20 to 30% too narrow, by our tests."], "caution": "Some of these results are doubtful; see the notes after them.", "values": {"host_band_gap_eV": 1.49, "stable_charges": [1, -1], "transition_levels": [{"charges": "+1/-1", "above_valence_band_eV": 1.04, "below_conduction_band_eV": 0.45}], "formation_energy_with_fermi_level_at_valence_band_top_eV": {"+3": 1.44, "+2": 1.32, "+1": 0.97, "0": 2.18, "-1": 3.05, "-2": 5.19}, "formation_energy_with_fermi_level_in_mid_gap_eV": 1.72, "growth_for_these_energies": {"favours_the_defect": "most", "chemical_potentials_from_elements_at_0_K_eV": {"As": -0.06}, "in_equilibrium_with": ["the phases into which the crystal would decompose, in its place", "solid Mg₃As₂ from the Materials Project", "solid MgAs₄ from the Materials Project"]}, "capture_of_a_carrier": {"charge_before": -1, "captures": "hole", "zero_phonon_line_eV": 0.87, "relaxation_energy_eV": 0.34, "mean_phonon_energy_meV": 14, "huang_rhys_factor": 24.1, "classical_barrier_to_nonradiative_capture_eV": 0.2, "emission_peak_if_radiative_eV": 0.53, "emission_width_at_300_K_eV": 0.32}}, "structure": {"cell": {"a": 7.945, "c": 4.602}, "sites": [["Mg", "4a", 0, 0, 0], ["As", "8f", 0.4432, 0.25, 0.125]], "relaxed_in": "r²SCAN", "starting_structure": "a calculated one from the Alexandria database"}, "ground_state": {"method": "r²SCAN", "program": "our DFT code", "energy_above_hull_meV_per_atom": 46, "magnetic_order": "none"}, "notes_on_the_results": {"notes": ["Aligned by the mean electrostatic potential, HSE06's valence-band top lies 0.24 eV below r²SCAN's, and its conduction-band bottom 0.08 eV above r²SCAN's, whose gap is 1.17 eV with the supercell's settings. Unless it is said below, a deep level stays put while those edges move, so its depth changes by that edge's shift.", "The level (+1/−1) takes more than one electron at once (negative U), and there the charge 0 lies 0.17 eV higher.", "At a charge of +1, one As atom nearby moves 1.8 Å, to lie between two empty sites, and then has 2 As at 2.48 to 2.56 Å and 2 Mg at 2.73 to 2.87 Å. At a charge of −1, one As atom nearby moves 2.0 Å, into the empty site (so that the vacancy is then on that atom's site), and then has 1 As at 2.51 Å and 4 Mg at 2.59 to 3.03 Å.", "At a charge of +3 it or the atoms near it can rearrange, but the best such structure that was found misses being stable by 0.46 eV where it comes nearest: one As atom nearby moves 1.4 Å, to lie between two empty sites, and then has 3 As at 2.47 to 2.54 Å.", "These energies put the crystal 46 meV per atom above its competing phases of other formulas, so it is taken as level with them, which narrows the chemical potentials' range or fixes them.", "At a charge of −1 the defect can capture a hole from the valence-band top, which frees 0.87 eV. The atoms then move, by 6.1 amu^½ Å in mass-weighted distance, and give 0.34 eV to phonons, so the emission peaks at 0.53 eV. Of that relaxation, 0.04 eV is the correction for the cell's size, mostly for the ions' polarisation beyond it. The motion and its forces are only those within the cell. By the forces that set off that motion, the phonons' mean energy is 14 meV, and so the Huang–Rhys factor is 24. That makes the band 0.16 eV wide at half its height in the cold, and 0.32 eV at 300 K. The two states' parabolas cross 0.20 eV up, which is the classical barrier to capture without light. Any error in HSE06's gap passes into these energies. This capture is at the level (0/−1), 0.87 eV above the valence-band top and 0.62 eV below the conduction-band bottom. That isn't among the levels above, since the state at a charge of 0 misses being stable by 0.17 eV where it comes nearest. In that state, with one unpaired electron and 79% of the atoms' spin on two As, one As atom nearby moves 1.8 Å, to lie between two empty sites, and then has 1 As at 2.48 Å and 2 Mg at 2.65 to 2.75 Å. Stiff modes rule the phonons' mean energy, so the Huang–Rhys factor is a lower bound. In our tests in GaN, this method's emission peaks were 0.15 to 0.9 eV too low.", "With the Fermi level at the valence-band top, the formation energy is 7.72 eV at a charge of −3. By these runs that charge is never stable, and in a larger cell the defect may not keep it.", "At a charge of −2, where it isn't stable, the last carriers may be the band's own, which only so small a cell holds near the defect. Only the nearest neighbours are listed, so longer bonds may be left out.", "The remaining notes are on the crystal's structure and ground state.", "Only estimates put some other structures of this formula higher, so one may still be lower. They rest on stored DFT results in our DFT code's r²SCAN+rVV10, shifted by a fit to the scale of our DFT code's r²SCAN. Only the shift depends on structures that a learned potential relaxed."], "on_the_method": {"known_error": "This sort of defect wasn't checked systematically, but donors' levels deeper than 0.1 eV were 0.4 eV from measured ones on average, and anion vacancies' 0.6 eV; formation energies were 0.5 eV off for Schottky and Frenkel pairs, nearly all in halides, and a like calculation of neutral oxygen vacancies was 0.8 eV off."}}, "run_times": {"this_property": ["Our DFT code, r²SCAN single point (6 atoms, 81 k-points): 4 s on 4 vCPUs (AMD EPYC 9R45).", "Our DFT code, HSE06 single point with band energies (6 atoms, 6×6×6 k-mesh, bands at 2 k-points): 69 s on 16 vCPUs (Intel Xeon).", "Our DFT code, r²SCAN single point with band energies (6 atoms, 192 k-points, bands at 4 k-points): 9 s on 4 vCPUs (Intel Xeon 6975P-C).", "Our DFT code, r²SCAN DFPT Γ-point phonons, permittivity and Born charges with their ground state (6 atoms, 160 k-points, 640-point k-mesh for the density and further k-points of its own for the field's response): 35 s on 16 vCPUs (AMD EPYC).", "pydefect, finite-size charge corrections, 31 runs: 2 to 3 s each on 4 vCPUs, summing to 67 s.", "Its runs, timed or not, include those on the perfect crystal, and any on an element, but not those behind its hull of competing phases."]}}